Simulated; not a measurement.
{"material": "amorphous SiO₂/largely crystalline HfO₂ with an oxide layer of 75% In and 25% Lu", "family": "dipole layers between amorphous silica and largely crystalline hafnia", "design": {"dopant": "In", "codopant": "Lu", "share": 25}, "added_cations_1e14_per_cm2": {"In": 5.44, "Lu": 1.81}, "method": "Learned potentials made this structure. NEP89 quenched the two films, and PET-MAD relaxed them, and then, with every mass set to 25 u, melted the middle of the stack at 5000 K, held it at 3200 K for 4.5 ps, cooled it to 1400 K in 9 ps and then to 100 K, and relaxed it. r²SCAN at 500 eV (PAW, Γ point, dipole correction) then relaxed it for up to 12 steps, towards 0.12 eV/Å. Atoms tagged 0 stayed where the potentials put them, and those tagged 2 moved as one body. The undoped stacks' and crystalline oxides' values were calculated beforehand in the DFT code, with the same PAW files. A threshold shift is the vacuum step of a blank, which is the same stack with a layer of HfO₂, less this stack's.", "check_against_measurements": "This method missed its check: for six elements, differences between mean shifts were 0.32 V off, where 0.25 was allowed and predicting no change gives 0.44. That supports a large change's direction, and not its size. The other quantities are unchecked. No measured shift was compared for In. No measured shift was compared for Lu.", "limits": "There is no silicon channel, gate metal or fixed charge, and the layer was put at the interface by hand. The potentials have no explicit long-range electrostatics. PET-MAD's energies favour large dipoles more than r²SCAN's do, so it probably exaggerates differences between layers. The slab's free faces can set its gap. The melt's height is fixed by an assumed volume for each oxide, which the added thickness mostly repeats.", "note": "This is one small glass. Its step scatters from glass to glass by 0.6 to 1.2 V, depending on the layer, so only the mean of many is a prediction. A state's shares are as the DFT code divides it among the atoms, and another division would give other shares.", "zero_of_the_shifts": "The blank only adds HfO₂ to HfO₂, which should shift nothing, yet its vacuum step lies 0.26 ± 0.05 V from that of the stack with no layer, for an unknown cause. So the zero of these shifts is unsure by about that much, and those from the blank were mostly more negative than the measured ones. This layer's mean shift is negative from the blank and positive from the stack with no layer, so the calculation doesn't show which way it moves a threshold.", "threshold_shift_of_all_cells_V": {"mean": -0.205, "standard_error": 0.072, "cells": 127, "mean_from_the_stack_with_no_layer": 0.057}, "r2SCAN": {"vacuum_step_hafnia_less_silica_eV": -1.328, "slab_gap_eV": 3.15, "highest_filled_state_shares": {"Si": 0.03, "O": 0.95, "Hf": 0.01, "Lu": 0.0, "In": 0.01}, "lowest_empty_state_shares": {"Si": 0.06, "O": 0.55, "Hf": 0.02, "Lu": 0.01, "In": 0.36}, "threshold_shift_V": 0.477, "largest_force_left_eV_per_angstrom": 0.106, "dopants": {"In": {"effective_coordination_number": 3.97, "oxygen_bond_angstrom": 2.063, "share_of_its_oxygens_on_Si": 0.63, "share_of_its_oxygens_on_Hf": 0.37}, "Lu": {"effective_coordination_number": 5.92, "oxygen_bond_angstrom": 2.24, "share_of_its_oxygens_on_Si": 0.09, "share_of_its_oxygens_on_Hf": 0.91}}, "Si_O_Si_bridges": 39, "oxygens_on_one_Si": 17, "O_O_bonds": 0}, "structure_from_the_learned_potentials": {"cell_angstrom": [10.5, 10.5, 29.0], "elements": "Si O Si O O O O O O Si O O O O Si Si O Si O Si O O O O Si O Si Si O O Si O O Si Si Si O O O Si O Si O O O Si Si Si Si O O O O O O O O O O O Si Si O O Si O O Si O O O O O O O Hf Hf O O Hf O O O Hf O O Hf O Hf O O Hf O Hf O O Hf Hf O O Hf O O Hf O O O O Hf Hf Hf O O O O O Hf O Hf O O O O O O O O Hf Hf O O O Hf Hf Hf O O O O O O Hf Hf O Lu O O In In O In In In O O O In Lu O O O O O O", "tags": "00010100001101010001111001111001111101100101001000011001000111011110001111212111112121212121211111221211212122221112212222211211122122121222122211111111111111111111", "positions_angstrom": [[9.522, 5.212, 6.478], [1.116, 10.161, 7.689], [8.882, 2.516, 6.472], [9.294, 8.384, 12.413], [2.77, 6.05, 5.646], [0.626, 2.178, 14.683], [8.828, 3.955, 5.694], [6.67, 3.954, 9.044], [2.35, 8.626, 5.764], [1.227, 9.735, 6.099], [7.845, 6.475, 13.508], [0.906, 6.7, 12.831], [7.623, 1.512, 6.204], [4.382, 8.306, 10.088], [9.323, 7.994, 6.418], [3.276, 4.375, 9.243], [2.025, 3.406, 5.383], [4.542, 7.228, 8.929], [2.175, 1.933, 7.434], [9.899, 9.92, 11.86], [6.417, 9.937, 10.277], [0.53, 1.757, 9.425], [6.886, 1.972, 13.726], [5.944, 7.46, 8.11], [6.15, 8.318, 6.73], [0.754, 9.12, 11.377], [0.261, 7.585, 11.707], [9.162, 7.044, 9.279], [2.803, 0.53, 9.657], [8.635, 5.38, 7.846], [1.447, 2.0, 5.977], [8.082, 5.872, 9.922], [6.451, 2.236, 10.945], [3.274, 4.073, 15.556], [0.776, 1.644, 13.204], [0.467, 3.128, 10.308], [1.71, 0.561, 5.256], [4.273, 3.126, 9.623], [6.14, 7.787, 11.908], [3.375, 7.465, 6.214], [9.518, 6.581, 5.636], [6.044, 2.651, 12.509], [7.717, 8.217, 6.31], [4.194, 5.733, 9.591], [3.365, 7.484, 7.84], [2.111, 4.739, 6.36], [8.421, 7.962, 13.881], [8.258, 4.146, 8.821], [6.875, 0.624, 7.371], [3.033, 4.495, 7.655], [9.944, 7.774, 7.924], [4.623, 9.955, 12.176], [0.641, 2.661, 11.908], [5.924, 9.937, 6.823], [8.842, 2.826, 8.069], [7.473, 9.161, 14.21], [4.935, 7.755, 5.759], [0.576, 4.932, 6.858], [10.242, 9.147, 5.73], [8.965, 0.056, 10.74], [7.912, 9.852, 9.718], [5.822, 2.653, 9.503], [5.98, 1.523, 8.363], [10.413, 6.84, 10.334], [5.392, 8.993, 11.172], [9.55, 3.903, 10.044], [9.831, 4.463, 14.678], [1.67, 0.915, 8.586], [10.326, 1.927, 6.1], [8.086, 10.448, 8.216], [1.838, 4.06, 9.982], [8.29, 8.302, 9.755], [8.424, 0.826, 16.26], [1.378, 9.03, 19.809], [1.418, 4.736, 23.739], [1.482, 10.499, 18.343], [8.423, 6.181, 22.209], [10.139, 4.118, 17.866], [4.973, 8.955, 19.744], [10.13, 7.899, 19.632], [10.033, 6.638, 18.015], [1.492, 1.263, 20.06], [6.666, 2.345, 21.733], [1.292, 5.441, 18.01], [1.411, 2.292, 23.677], [4.462, 2.501, 12.518], [3.166, 3.588, 23.316], [1.325, 6.48, 19.989], [6.668, 3.595, 23.32], [1.348, 6.712, 16.137], [4.921, 9.986, 23.736], [3.193, 2.482, 19.614], [10.164, 7.588, 21.718], [0.964, 5.582, 14.543], [8.378, 1.238, 19.988], [4.48, 4.882, 16.314], [8.377, 0.071, 18.228], [4.937, 10.371, 18.173], [6.671, 10.315, 21.923], [8.423, 9.993, 23.734], [6.621, 2.449, 19.65], [3.171, 5.059, 21.924], [4.916, 10.494, 16.03], [6.719, 7.88, 19.571], [10.167, 10.314, 21.912], [4.934, 3.66, 19.148], [3.165, 2.338, 21.728], [7.821, 4.222, 16.485], [4.921, 0.929, 22.214], [10.17, 8.842, 23.302], [1.418, 0.926, 22.201], [10.159, 2.342, 21.722], [6.567, 1.286, 18.085], [10.15, 9.306, 17.931], [1.797, 3.855, 19.3], [8.419, 2.3, 23.685], [4.921, 6.177, 22.212], [6.664, 6.411, 18.025], [3.172, 8.84, 23.306], [6.681, 7.593, 21.727], [3.174, 7.586, 21.723], [3.172, 10.311, 21.915], [4.915, 4.738, 23.744], [10.122, 0.461, 13.027], [2.722, 4.794, 14.193], [1.42, 7.545, 23.672], [4.898, 1.18, 20.079], [3.16, 7.865, 19.617], [8.447, 5.291, 18.154], [8.43, 7.549, 23.684], [6.67, 5.065, 21.93], [6.745, 9.274, 17.946], [8.418, 0.933, 22.207], [1.42, 6.172, 22.205], [4.912, 5.414, 18.168], [4.913, 2.295, 23.69], [8.418, 6.461, 20.032], [4.926, 7.546, 23.682], [8.42, 4.743, 23.741], [10.169, 5.059, 21.92], [4.95, 6.445, 20.058], [6.676, 8.843, 23.312], [10.166, 3.589, 23.312], [1.421, 9.986, 23.727], [10.254, 2.757, 19.588], [8.431, 9.035, 19.791], [6.615, 4.252, 12.712], [3.066, 0.762, 15.23], [6.958, 6.013, 11.614], [9.607, 7.63, 14.909], [6.752, 0.378, 15.087], [0.403, 8.54, 16.135], [7.759, 4.591, 14.487], [3.163, 9.234, 18.082], [8.07, 3.816, 19.424], [3.803, 2.591, 15.385], [3.481, 1.001, 11.503], [9.773, 2.629, 16.21], [1.883, 4.209, 16.465], [2.218, 0.858, 13.181], [1.53, 10.254, 16.191], [10.306, 1.377, 17.997], [3.169, 6.39, 18.186], [3.176, 1.27, 18.032]]}, "structure_after_r2SCAN": {"cell_angstrom": [10.5, 10.5, 29.0], "elements": "Si O Si O O O O O O Si O O O O Si Si O Si O Si O O O O Si O Si Si O O Si O O Si Si Si O O O Si O Si O O O Si Si Si Si O O O O O O O O O O O Si Si O O Si O O Si O O O O O O O Hf Hf O O Hf O O O Hf O O Hf O Hf O O Hf O Hf O O Hf Hf O O Hf O O Hf O O O O Hf Hf Hf O O O O O Hf O Hf O O O O O O O O Hf Hf O O O Hf Hf Hf O O O O O O Hf Hf O Lu O O In In O In In In O O O In Lu O O O O O O", "tags": "00010100001101010001111001111001111101100101001000011001000111011110001111212111112121212121211111221211212122221112212222211211122122121222122211111111111111111111", "positions_angstrom": [[9.522, 5.212, 6.478], [1.116, 10.161, 7.689], [8.882, 2.516, 6.472], [9.316, 8.609, 12.417], [2.77, 6.05, 5.646], [0.766, 2.473, 14.574], [8.828, 3.955, 5.694], [6.67, 3.954, 9.044], [2.35, 8.626, 5.764], [1.227, 9.735, 6.099], [7.801, 6.705, 13.334], [0.944, 7.022, 12.836], [7.623, 1.512, 6.204], [4.32, 8.35, 10.031], [9.323, 7.994, 6.418], [3.283, 4.4, 9.234], [2.025, 3.406, 5.383], [4.542, 7.228, 8.929], [2.175, 1.933, 7.434], [9.846, 10.144, 11.843], [6.354, 9.958, 10.207], [0.55, 1.79, 9.429], [6.931, 2.307, 13.647], [5.944, 7.46, 8.11], [6.15, 8.318, 6.73], [0.692, 9.378, 11.293], [0.262, 7.841, 11.688], [9.196, 7.147, 9.324], [2.822, 0.539, 9.622], [8.635, 5.38, 7.846], [1.447, 2.0, 5.977], [8.12, 5.98, 9.906], [6.425, 2.245, 10.915], [3.485, 4.367, 15.187], [0.802, 1.831, 13.126], [0.462, 3.201, 10.25], [1.71, 0.561, 5.256], [4.258, 3.126, 9.596], [5.957, 7.89, 11.916], [3.375, 7.465, 6.214], [9.518, 6.581, 5.636], [6.026, 2.849, 12.413], [7.717, 8.217, 6.31], [4.224, 5.736, 9.592], [3.365, 7.484, 7.84], [2.111, 4.739, 6.36], [8.244, 8.223, 13.761], [8.258, 4.146, 8.821], [6.875, 0.624, 7.371], [3.033, 4.495, 7.655], [9.944, 7.774, 7.924], [4.538, 10.097, 12.092], [0.627, 2.83, 11.846], [5.924, 9.937, 6.823], [8.842, 2.826, 8.069], [7.286, 9.469, 13.79], [4.935, 7.755, 5.759], [0.576, 4.932, 6.858], [10.242, 9.147, 5.73], [8.839, 0.248, 10.769], [7.876, 9.932, 9.743], [5.814, 2.662, 9.477], [5.98, 1.523, 8.363], [10.454, 6.986, 10.371], [5.282, 9.094, 11.121], [9.537, 3.954, 10.006], [9.833, 4.669, 14.346], [1.67, 0.915, 8.586], [10.326, 1.927, 6.1], [8.086, 10.448, 8.216], [1.833, 4.124, 9.943], [8.35, 8.414, 9.832], [8.483, 1.048, 15.931], [1.424, 9.371, 19.468], [1.462, 5.116, 23.352], [1.502, 10.807, 17.997], [8.467, 6.561, 21.822], [10.222, 4.466, 17.455], [5.027, 9.306, 19.414], [10.174, 8.253, 19.268], [10.106, 6.976, 17.683], [1.544, 1.621, 19.681], [6.71, 2.725, 21.346], [1.364, 5.796, 17.649], [1.455, 2.672, 23.289], [4.45, 2.653, 12.454], [3.21, 3.968, 22.928], [1.403, 6.83, 19.6], [6.712, 3.975, 22.932], [1.288, 6.96, 15.742], [4.965, 10.366, 23.348], [3.237, 2.83, 19.214], [10.208, 7.968, 21.331], [1.104, 5.618, 14.289], [8.407, 1.6, 19.629], [4.687, 5.252, 15.859], [8.429, 0.388, 17.91], [4.985, 10.714, 17.862], [6.715, 10.695, 21.535], [8.467, 10.373, 23.346], [6.677, 2.826, 19.254], [3.215, 5.439, 21.536], [4.92, 10.749, 15.765], [6.763, 8.221, 19.195], [10.211, 10.694, 21.525], [4.98, 4.015, 18.712], [3.209, 2.718, 21.341], [7.844, 4.47, 16.225], [4.965, 1.31, 21.826], [10.214, 9.222, 22.914], [1.462, 1.306, 21.814], [10.203, 2.722, 21.335], [6.627, 1.634, 17.712], [10.19, 9.632, 17.612], [1.855, 4.206, 18.918], [8.463, 2.68, 23.298], [4.965, 6.557, 21.825], [6.737, 6.752, 17.643], [3.216, 9.22, 22.919], [6.725, 7.973, 21.34], [3.218, 7.966, 21.336], [3.216, 10.691, 21.528], [4.959, 5.118, 23.356], [10.107, 0.685, 13.01], [2.887, 4.94, 13.778], [1.464, 7.925, 23.284], [4.942, 1.556, 19.685], [3.221, 8.196, 19.239], [8.52, 5.646, 17.781], [8.474, 7.929, 23.297], [6.714, 5.446, 21.543], [6.78, 9.608, 17.596], [8.462, 1.314, 21.82], [1.464, 6.552, 21.818], [4.989, 5.772, 17.746], [4.957, 2.675, 23.302], [8.462, 6.818, 19.655], [4.97, 7.926, 23.295], [8.464, 5.123, 23.353], [10.213, 5.44, 21.532], [5.0, 6.797, 19.656], [6.72, 9.223, 22.924], [10.21, 3.969, 22.924], [1.465, 10.366, 23.339], [10.311, 3.117, 19.211], [8.465, 9.382, 19.45], [6.542, 4.453, 12.487], [3.093, 1.088, 15.06], [6.855, 6.219, 11.46], [9.19, 8.03, 15.025], [6.752, 0.62, 14.872], [0.363, 8.795, 15.787], [7.738, 4.802, 14.231], [3.217, 9.581, 17.759], [8.154, 4.17, 19.055], [3.986, 2.866, 15.201], [3.486, 1.178, 11.409], [9.694, 2.905, 15.908], [2.097, 4.602, 16.096], [2.212, 1.024, 13.057], [1.539, 10.475, 15.882], [10.311, 1.7, 17.664], [3.244, 6.74, 17.766], [3.181, 1.607, 17.637]]}, "run_times": ["melt and quench of 2 cells with the learned potential PET-MAD, 64 runs (164 atoms): 2,206 to 5,253 s each on 4 vCPUs (AMD EPYC, Intel Xeon).", "r²SCAN relaxation, 128 runs (164 atoms): 121 to 874 s each on 16 vCPUs (AMD EPYC, Intel Xeon).", "HSE06 single point, 4 runs (164 atoms): 380 to 559 s each on 16 vCPUs (AMD EPYC)."]}